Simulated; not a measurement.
{"formula": "RbK3Pt2As2", "space_group": "Pm", "property": "relaxed structure and formation energy", "method": {"name": "r²SCAN+rVV10", "program": "our DFT code", "known_error": "On compounds with a large volume per atom in our tests, it missed measured formation enthalpies by 0.06 eV per atom and volumes by 1.7% on average. Its competing phases and elements may have used any of our builds. Put on one zero, their energies agreed within 0.13 meV per atom in nine of ten, but about one magnetic run in fifty ended in another state."}, "notes": ["The values with spin–orbit coupling rest on a further run, with no atom moved and the spins started along c. All the others leave it out. In our tests on six compounds, our DFT code and VASP differed by 0.01 eV per atom on average in the coupling's effect on the formation energy.", "The hull is built from a list of measured and predicted phases of these elements, in the same method. Most of those were relaxed by a learned potential and then loosely by DFT, which in a few left the potential's cell as it was.", "In our tests the cohesive energies of 22 transition metals missed by 0.4 eV per atom on average, and a compound carries its elements' errors in proportion.", "The states at the Fermi level are averaged over about 0.1 eV.", "A label such as K1 counts that element's sites, in the structure's order.", "The formation energy is relative to bcc Rb, bcc K, fcc Pt and grey As.", "Our list of phases has no other structure of this formula, so none was compared.", "r²SCAN+rVV10 can give a metal moments that are too large, or that the real one lacks, and can choose the wrong order."], "caution": "Some of these results are doubtful; see the notes after them.", "values": {"formation_energy_eV_per_atom": -0.534, "energy_above_hull_meV_per_atom": 4, "cohesive_energy_eV_per_atom": 3.28, "band_gap_eV": 0.0, "states_at_fermi_level_per_eV_per_atom": 0.28, "unenhanced_sommerfeld_coefficient_mJ_per_K2_per_mol_of_atoms": 0.66, "density_g_per_cm3": 5.64, "volume_Å3_per_atom": 27.32, "magnetic_order": "ferromagnetic", "kind_of_order_is_decided_in_this_method": false, "net_moment_μB_per_formula_unit": 0.99, "formation_energy_with_spin_orbit_eV_per_atom": -0.515, "band_gap_with_spin_orbit_eV": 0.0, "states_at_fermi_level_with_spin_orbit_per_eV_per_atom": 0.33, "dimensions_of_bonding": 3, "is_polar": true, "nearest_neighbours_Å": {"Pt–As": 2.42, "K–As": 3.31, "Rb–As": 3.38}, "neighbours": {"Rb": "4 As (1 at 3.38, 2 at 3.49 and 1 at 3.50 Å), 1 K at 3.43 Å and 2 Pt at 3.51 Å [RbAs₄, with angles of 85, 111, 117 and 135°]", "K1": "4 As (1 at 3.31, 2 at 3.36 and 1 at 3.48 Å), 1 Rb at 3.43 Å and 2 Pt at 3.50 Å [KAs₄, with angles of 88, 115, 117 and 131°]", "K2": "4 As (1 at 3.38, 2 at 3.47 and 1 at 3.54 Å), 1 K at 3.41 Å and 2 Pt at 3.48 Å [KAs₄, with angles of 85, 112, 117 and 134°]", "K3": "4 As (1 at 3.31, 2 at 3.35 and 1 at 3.50 Å), 1 K at 3.41 Å and 2 Pt at 3.43 Å [KAs₄, with angles of 88, 115, 118 and 131°]", "Pt": "2 As at 2.42 and 2.43 Å (178° apart) and 2 Pt at 2.85 and 2.89 Å", "As1 and As2": "2 Pt at 2.42 to 2.43 Å (72 to 73° apart), 6 K at 3.31 to 3.54 Å and 2 Rb at 3.38 to 3.50 Å"}, "lowest_mixture_of_other_formulas": [{"formula": "K2PtAs", "space_group": "Cmcm", "share_of_atoms": 0.75, "formation_energy_eV_per_atom": -0.546, "structure_is_from": "OQMD"}, {"formula": "Rb2PtAs", "space_group": "Cmcm", "share_of_atoms": 0.25, "formation_energy_eV_per_atom": -0.512, "structure_is_from": "Alexandria"}], "energy_above_that_mixture_meV_per_atom": 4}, "structure": {"cell": {"a": 6.193, "b": 5.736, "c": 6.357, "beta": 104.59}, "sites": [["Rb", "1a", 0, 0, 0], ["K", "1a", 0.3541, 0, 0.6626], ["K", "1b", 0.0581, 0.5, 0.3441], ["K", "1b", 0.71, 0.5, 0.6833], ["Pt", "2c", 0.5306, 0.2515, 0.1787], ["As", "1a", 0.7803, 0, 0.4353], ["As", "1b", 0.2855, 0.5, 0.9131]], "relaxed_in": "r²SCAN+rVV10", "before_relaxation": {"source": "a calculated one from the Open Quantum Materials Database", "space_group": "Pm", "cell": {"a": 6.358, "b": 5.903, "c": 6.419, "beta": 105.24}, "sites": [["Rb", "1a", 0, 0, 0], ["K", "1a", 0.3493, 0, 0.6591], ["K", "1b", 0.0504, 0.5, 0.356], ["K", "1b", 0.705, 0.5, 0.6955], ["Pt", "2c", 0.5184, 0.2534, 0.1923], ["As", "1a", 0.7761, 0, 0.4298], ["As", "1b", 0.2845, 0.5, 0.9221]]}}, "notes_on_the_results": {"notes": ["DFT reaches this structure both by itself and after a learned potential has taken the relaxation's first steps. No distortion of lower symmetry was looked for, except any that an order of spins or orbitals brings, so the crystal may be unstable against one.", "The relaxed crystal is itself among the listed phases, one from OQMD.", "The magnetic order is undecided, since a rougher run with opposed spins, which are slight within the atomic spheres, ended near or below parallel spins and wasn't followed up.", "Its electrons could fill whole bands, but these overlap the next by at least 1.27 eV."]}, "run_times": {"relaxation_and_ground_state": ["The learned potential PET-MAD, first guess at the structure, which DFT may not use (8 atoms): 14 s on 4 vCPUs (AMD EPYC).", "Our DFT code, r²SCAN+rVV10 single point, 3 runs (8 atoms): from 24 s (144 k-points, light settings) to 38 s (40 k-points, spin-polarised) on 4 vCPUs (Intel Xeon), summing to 98 s.", "Our DFT code, r²SCAN+rVV10 single point, 11 runs: from 12 s (8 atoms, 150 k-points, spin-polarised, light settings) to 35 s (8 atoms, 144 k-points, spin-polarised, light settings) on 16 vCPUs, summing to 4.1 min.", "Our DFT code, r²SCAN+rVV10 relaxation, 3 runs (8 atoms): from 13 s (180 k-points, 5 steps) to 70 s (180 k-points, spin-polarised, 7 steps) on 16 vCPUs, summing to 1.7 min.", "Our DFT code, r²SCAN+rVV10 single point with band energies (8 atoms, 400 k-points, bands at 316 k-points, spin-polarised): 94 s on 16 vCPUs (Intel Xeon).", "Our DFT code, r²SCAN+rVV10 single point with density of states (8 atoms, 90 k-points, 720-point k-mesh for the density of states, spin-polarised): 49 s on 16 vCPUs (Intel Xeon).", "Our DFT code, r²SCAN+rVV10+SOC single point with density of states (8 atoms, 90 k-points, 720-point k-mesh for the density of states): 1.9 min on 16 vCPUs (Intel Xeon).", "Together these used 2.8 vCPU-hours."]}}